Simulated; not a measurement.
{"formula": "C18H20MnN4O8", "space_group": "P-1", "property": "dielectric response", "method": {"name": "r²SCAN+rVV10 finite displacements for the vibrations and the Born charges, by forces and Berry phases, and HSE06 perturbation theory for the electronic permittivity, at 0 K, in its magnetic order", "program": "dft", "known_error": "In our tests of this method on magnetic insulators in which HSE06 gave a value, most of them with a U, the electronic permittivity was typically 5% from the measured one (12 crystals, whose mean errors reached 10%), and the static one typically 7% (15, many measured at room temperature, whose mean errors reached 21%), but no tested crystal was molecular or hydrogen-bonded or was made of layers or chains."}, "notes": ["Perturbation theory here doesn't take r²SCAN with spin, so the electronic permittivity is HSE06's, on the same structure.", "Harmonic stretches of bonds to H lie several per cent above the real ones.", "The indices and the reflectance, at normal incidence, hold well below the gap and above the vibrations, and the polarisability is by Clausius and Mossotti's relation. A single permittivity is a mean over directions, and the single index and the reflectance follow from the mean electronic permittivity. The principal indices are listed lowest first, and the birefringence is their spread.", "Tensors have x along a and y in the plane of a and b, and a Born tensor is that of the atom at its site's listed position, with a row for each direction of the field. An element's sites are numbered in the structure's order.", "The listed frequencies are harmonic, at Γ and transverse, with each degenerate set given once. Stability away from Γ wasn't calculated.", "The remaining notes are on the crystal's structure and ground state.", "Without a U, the gap in r²SCAN+rVV10 of a compound with moments on an open d shell can be several times too narrow.", "r²SCAN+rVV10 can choose the wrong magnetic order, or give one to a crystal that really has none."], "caution": "Some of these results are doubtful; see the notes after them.", "structure": {"cell": {"a": 5.222, "b": 9.667, "c": 10.227, "alpha": 68.86, "beta": 75.5, "gamma": 80.28}, "sites": [["N", "2i", 0.2558, 0.7899, 0.0501], ["N", "2i", 0.2693, 0.688, 0.6907], ["H", "2i", 0.0507, 0.2663, 0.1595], ["H", "2i", 0.0948, 0.4008, 0.2322], ["H", "2i", 0.1928, 0.4109, 0.913], ["H", "2i", 0.1662, 0.5816, 0.5708], ["H", "2i", 0.2492, 0.0282, 0.1772], ["H", "2i", 0.2422, 0.0899, 0.4009], ["H", "2i", 0.2808, 0.5464, 0.9695], ["H", "2i", 0.439, 0.1237, 0.0326], ["H", "2i", 0.3859, 0.797, 0.8039], ["H", "2i", 0.5141, 0.6932, 0.3554], ["Mn", "1a", 0, 0, 0], ["C", "2i", 0.0423, 0.637, 0.8096], ["C", "2i", 0.1208, 0.5134, 0.9382], ["C", "2i", 0.1489, 0.1052, 0.67], ["C", "2i", 0.232, 0.6924, 0.1635], ["C", "2i", 0.3046, 0.6535, 0.5706], ["C", "2i", 0.3381, 0.19, 0.5385], ["C", "2i", 0.3682, 0.1631, 0.41], ["C", "2i", 0.4308, 0.7761, 0.7028], ["C", "2i", 0.499, 0.7146, 0.4538], ["O", "2i", 0.0541, 0.9326, 0.3469], ["O", "2i", 0.2242, 0.0757, 0.7864], ["O", "2i", 0.2073, 0.5936, 0.2771], ["O", "2i", 0.2569, 0.0953, 0.078]], "relaxed_in": "r²SCAN+rVV10", "starting_structure": "a measured one from the Crystallography Open Database"}, "values": {"static_permittivity": null, "electronic_permittivity": 2.75, "ionic_permittivity": null, "refractive_index": 1.66, "principal_refractive_indices": [1.5, 1.64, 1.818], "birefringence": 0.318, "reflectance_below_the_gap": 0.061, "electronic_polarisability_Å3_per_formula_unit": 40.8, "static_permittivity_tensor": null, "electronic_permittivity_tensor": [[2.63, 0.27, -0.25], [0.27, 2.45, -0.09], [-0.25, -0.09, 3.17]], "born_charges_e": [{"site": "N1", "mean": -1.36, "tensor": [[-0.95, 0, 0.21], [0.07, -1.23, 0.51], [0.17, 0.47, -1.9]]}, {"site": "N2", "mean": -0.48, "tensor": [[-0.27, 0.05, 0.44], [-0.08, -0.1, 0.22], [0.38, 0.12, -1.07]]}, {"site": "H1", "mean": 0.14, "tensor": [[0.06, -0.11, 0.03], [-0.13, 0.26, 0.14], [0.12, 0.25, 0.09]]}, {"site": "H2", "mean": 0.06, "tensor": [[0.04, -0.01, 0], [0.04, 0.22, 0], [0.03, -0.13, -0.07]]}, {"site": "H3", "mean": -0.01, "tensor": [[0.11, 0.06, 0.03], [0.02, -0.12, -0.06], [0, -0.03, -0.02]]}, {"site": "H4", "mean": 0.18, "tensor": [[0.15, -0.01, 0.04], [-0.02, 0.2, -0.03], [-0.04, -0.04, 0.19]]}, {"site": "H5", "mean": 0.6, "tensor": [[0.44, 0.09, -0.39], [0.07, 0.44, -0.17], [-0.19, -0.12, 0.92]]}, {"site": "H6", "mean": 0.21, "tensor": [[0.29, 0.06, 0.06], [0.07, 0.24, 0.01], [0, 0.12, 0.11]]}, {"site": "H7", "mean": 0.0, "tensor": [[-0.13, -0.09, -0.05], [-0.05, 0.1, 0.04], [-0.02, 0.03, 0.02]]}, {"site": "H8", "mean": 0.71, "tensor": [[1.04, 0.2, -0.45], [0.23, 0.45, -0.11], [-0.55, -0.14, 0.65]]}, {"site": "H9", "mean": 0.25, "tensor": [[0.16, -0.03, 0.01], [0, 0.23, 0.07], [0.01, 0.11, 0.36]]}, {"site": "H10", "mean": 0.17, "tensor": [[0.21, 0.04, 0.01], [0, 0.17, -0.06], [0.06, 0.02, 0.12]]}, {"site": "Mn", "mean": 2.32, "tensor": [[2.07, -0.26, 0.32], [-0.11, 2.34, 0.14], [0, 0.52, 2.56]]}, {"site": "C1", "mean": 0.34, "tensor": [[0.39, 0.13, -0.21], [0.1, 0.03, -0.17], [-0.38, -0.23, 0.61]]}, {"site": "C2", "mean": 0.07, "tensor": [[0.01, 0.05, 0.04], [0.04, 0.17, 0.04], [0.03, 0.06, 0.04]]}, {"site": "C3", "mean": 1.39, "tensor": [[2.23, 0.59, 0.43], [0.69, 0.57, -0.07], [0.5, 0.42, 1.36]]}, {"site": "C4", "mean": 1.23, "tensor": [[0.05, 0.1, -0.1], [0.04, 0.86, -1.46], [0.04, -1.39, 2.78]]}, {"site": "C5", "mean": 0.44, "tensor": [[0.31, -0.19, -0.61], [0.15, 0.05, -0.31], [0.06, 0.36, 0.96]]}, {"site": "C6", "mean": 0.49, "tensor": [[0.24, 0.07, -0.2], [0.11, 0.23, 0.06], [-0.58, 0.36, 1.0]]}, {"site": "C7", "mean": -0.42, "tensor": [[-0.14, 0.11, 0.12], [0.07, -0.08, -0.15], [0.44, -0.34, -1.05]]}, {"site": "C8", "mean": 0.26, "tensor": [[0.21, 0.17, -0.1], [-0.02, 0.12, 0.09], [-0.62, -0.51, 0.45]]}, {"site": "C9", "mean": -0.33, "tensor": [[-0.45, -0.32, 0.48], [-0.25, -0.23, 0.28], [0.53, 0.26, -0.32]]}, {"site": "O1", "mean": -1.27, "tensor": [[-1.98, -0.47, 0.09], [-0.56, -0.82, 0.12], [-0.38, -0.31, -1.0]]}, {"site": "O2", "mean": -1.31, "tensor": [[-1.28, 0.04, -0.49], [-0.13, -0.67, -0.13], [0.11, -0.57, -1.98]]}, {"site": "O3", "mean": -1.22, "tensor": [[-0.43, -0.16, 0], [-0.1, -1.08, 1.05], [-0.03, 0.99, -2.15]]}, {"site": "O4", "mean": -1.3, "tensor": [[-1.34, -0.24, 0.45], [-0.3, -1.18, 0.02], [0.29, -0.03, -1.39]]}], "infrared_active_frequencies_cm-1": [48, 54, 78, 85, 99, 120, 125, 137, 139, 160, 170, 181, 199, 203, 220, 241, 275, 282, 344, 352, 396, 421, 439, 505, 578, 596, 635, 640, 655, 666, 676, 718, 753, 791, 815, 859, 884, 897, 918, 948, 1005, 1031, 1051, 1068, 1123, 1161, 1200, 1207, 1228, 1265, 1299, 1327, 1333, 1381, 1401, 1410, 1472, 1485, 1505, 1535, 1540, 1593, 1631, 1659, 2209, 3015, 3046, 3067, 3135, 3155, 3165, 3195, 3228, 3313, 3404], "permittivity_that_each_adds": null, "other_optical_frequencies_cm-1": [44, 70, 76, 78, 107, 110, 125, 140, 149, 160, 173, 187, 206, 216, 225, 244, 267, 327, 373, 405, 414, 416, 490, 576, 598, 637, 648, 663, 672, 721, 761, 795, 810, 821, 861, 886, 895, 913, 995, 1030, 1044, 1068, 1101, 1115, 1162, 1167, 1202, 1226, 1293, 1299, 1328, 1334, 1365, 1376, 1399, 1402, 1464, 1484, 1501, 1536, 1540, 1591, 1635, 1661, 2218, 3004, 3044, 3051, 3134, 3155, 3165, 3195, 3228, 3305, 3406], "highest_polar_longitudinal_frequency_cm-1": 3423}, "ground_state": {"method": "r²SCAN+rVV10", "program": "dft", "energy_above_hull_meV_per_atom": 185, "magnetic_order": "ferromagnetic", "kind_of_order_is_decided_in_this_method": false}, "notes_on_the_results": {"notes": ["The static permittivity is too unsure to count as a result. A polar vibration, at 48 cm⁻¹, is too near zero to tell whether the crystal would distort, since for such a vibration a real frequency under 60 cm⁻¹ can't be told from an imaginary one. As calculated, the static permittivity would be principal values of 3.81, 4.22 and 5.39, with a mean of 4.48. The polar vibrations' mean frequency, weighted by what each adds and taken over inverse squares, is only roughly 97 cm⁻¹.", "The lowest optical vibration's kinetic energy is 70% O and 22% C, and the highest one's 93% H.", "Where the gap without exact exchange is narrow or closed, as it is here, HSE06's electronic permittivity can be far off.", "The structure's symmetry forbids piezoelectricity.", "For comparison, the crystal was relaxed again and calculated wholly in PBEsol, with a U of 3.9 eV on Mn, without dispersion forces. Its volume there is 13.1% larger. Its gap on the k-mesh is then 1.25 eV. That gives a mean electronic permittivity of 2.68 and a static one of 4.28, with the lowest vibration at 46 cm⁻¹. That relaxation, and any run in PBEsol with phonons or Berry phases, count in this record's times, but not in its values.", "The remaining notes are on the crystal's structure and ground state.", "Its volume ends 7% smaller than in the measured structure from which it began. The calculation leaves out thermal and zero-point expansion.", "The magnetic order is undecided, since the lowest states are too close to rank with confidence."]}, "run_times": {"this_property": ["r²SCAN+rVV10 finite-difference Γ-point phonons with their ground state (51 atoms, 96 k-points, spin-polarised): 2.5 h on 16 vCPUs (Intel Xeon).", "r²SCAN+rVV10 single point with Berry-phase polarisation, 154 runs (51 atoms, 112 k-points, spin-polarised): 18 s to 4.4 min each on 16 vCPUs, summing to 3.7 h.", "HSE06 single point (51 atoms, 24 k-points, spin-polarised): 40 s on 16 vCPUs (AMD EPYC).", "HSE06 DFPT permittivity and Born charges with their ground state (51 atoms, 24 k-points, further k-points of its own for the field's response, spin-polarised): 21 min on 32 vCPUs (Intel Xeon).", "PBEsol+U single point (51 atoms, 24 k-points, spin-polarised): 10 s on 16 vCPUs (Intel Xeon).", "PBEsol+U relaxation, 3 runs (51 atoms, spin-polarised): from 18 s (20 k-points, 2 steps) to 63 s (24 k-points, 18 steps) on 16 vCPUs (Intel Xeon), summing to 2.3 min.", "PBEsol+U single point with band energies, 2 runs (51 atoms, 84 k-points, spin-polarised): 47 s (bands at 39 k-points) and 76 s (bands at 83 k-points) on 16 vCPUs (Intel Xeon).", "PBEsol+U DFPT Γ-point phonons, permittivity and Born charges with their ground state (51 atoms, 54 k-points, further k-points of its own for the field's response, spin-polarised): 15 min on 16 vCPUs (AMD EPYC).", "Together these used 117 vCPU-hours."]}}